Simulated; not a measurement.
{"formula": "LiTl2TiBr6", "space_group": "C2/m", "property": "relaxed structure and formation energy", "method": {"name": "r²SCAN+U+rVV10 (U = 1.4 eV on Ti)", "program": "our DFT code", "known_error": "On oxides and halides with a U in our tests, it missed measured formation enthalpies by 0.03 eV per atom and volumes by 2% on average. Its competing phases and elements may have used any of our builds. Put on one zero, their energies agreed within 0.13 meV per atom in nine of ten, but about one magnetic run in fifty ended in another state."}, "notes": ["A learned potential took the relaxation's first steps, and DFT finished it. No distortion of lower symmetry was looked for, except any that an order of spins or orbitals brings, so the crystal may be unstable against one.", "The values with spin–orbit coupling rest on a further run, with no atom moved and the spins started along c. All the others leave it out. In our tests on six compounds, our DFT code and VASP differed by 0.01 eV per atom on average in the coupling's effect on the formation energy.", "The hull is built from a list of measured and predicted phases of these elements, in the same method. Most of those were relaxed by a learned potential and then loosely by DFT, which in a few left the potential's cell as it was.", "The energies of the metals with a U, and of O₂, F₂ and Cl₂, each have a shift that is fitted to measured formation enthalpies.", "A label such as Br1 counts that element's sites, in the structure's order.", "The crystal's structure is within 0.1 Å of space group I4/m.", "The formation energy is relative to bcc Li, hcp Tl, Ti's fitted energy and solid Br₂.", "Our list of phases has no other structure of this formula, so none was compared.", "Its gap is called direct or indirect in the zone of the magnetic cell, which is twice as large as the crystal's primitive cell and folds its bands.", "In our tests on five chlorides and bromides, the gap in r²SCAN with a U was up to 1.5 eV too narrow.", "r²SCAN+U+rVV10 can choose the wrong magnetic order, or give one to a crystal that really has none.", "A U can give moments to a compound with one d electron that really has none, as it does the metal SrVO₃, and VO₂, whose ions really pair.", "With a U, an order of the d orbitals can distort a crystal far more than it really does."], "caution": "Some of these results are doubtful; see the notes after them.", "structure": {"cell": {"a": 10.154, "b": 10.896, "c": 7.166, "beta": 134.84}, "sites": [["Li", "2a", 0, 0, 0], ["Tl", "4h", 0, 0.2504, 0.5], ["Ti", "2b", 0, 0.5, 0], ["Br", "4g", 0, 0.2591, 0], ["Br", "4i", 0.1978, 0, 0.888], ["Br", "4i", 0.3073, 0, 0.5049]], "relaxed_in": "r²SCAN+U+rVV10 (U = 1.4 eV on Ti)", "before_relaxation": {"source": "a calculated one from the Alexandria database", "space_group": "R3", "cell": {"a": 7.543, "c": 18.103}, "sites": [["Li", "3a", 0, 0, 0], ["Tl", "3a", 0, 0, 0.2432], ["Tl", "3a", 0, 0, 0.7427], ["Ti", "3a", 0, 0, 0.5015], ["Br", "9b", 0.0143, 0.5632, 0.2512], ["Br", "9b", 0.1177, 0.3456, 0.0872]]}}, "values": {"formation_energy_eV_per_atom": -1.304, "energy_above_hull_meV_per_atom": 0, "band_gap_eV": 1.55, "gap_is_direct": false, "least_direct_gap_eV": 1.76, "density_g_per_cm3": 5.57, "volume_Å3_per_atom": 28.11, "magnetic_order": "antiferromagnetic", "kind_of_order_is_decided_in_this_method": false, "net_moment_μB_per_formula_unit": 0.0, "formation_energy_with_spin_orbit_eV_per_atom": -1.265, "band_gap_with_spin_orbit_eV": 1.54, "dimensions_of_bonding": 3, "is_polar": false, "nearest_neighbours_Å": {"Ti–Br": 2.57, "Li–Br": 2.63, "Tl–Br": 3.37}, "neighbours": {"Li": "6 Br (2 at 2.63, 2 at 2.64 and 2 at 2.82 Å) [LiBr₆ octahedron]", "Tl": "8 Br (4 at 3.37, 2 at 3.58 and 2 at 3.60 Å) [4 more Br at 4.13 Å]", "Ti": "6 Br (4 at 2.57 and 2 at 2.62 Å) [TiBr₆ octahedron]", "Br1": "1 Ti at 2.62 Å, 1 Li at 2.82 Å and 4 Tl (2 at 3.58 and 2 at 3.60 Å)", "Br2": "1 Ti at 2.57 Å, 1 Li at 2.64 Å and 2 Tl at 3.37 Å", "Br3": "1 Ti at 2.57 Å, 1 Li at 2.63 Å and 2 Tl at 3.37 Å"}, "lowest_mixture_of_other_formulas": [{"formula": "TiBr3", "space_group": "P-1", "share_of_atoms": 0.4, "formation_energy_eV_per_atom": -1.432, "structure_is_from": "the Materials Project"}, {"formula": "TlBr", "space_group": "Pm-3m", "share_of_atoms": 0.4, "formation_energy_eV_per_atom": -0.954, "structure_is_from": "the Materials Project"}, {"formula": "LiBr", "space_group": "Fm-3m", "share_of_atoms": 0.2, "formation_energy_eV_per_atom": -1.736, "structure_is_from": "the Materials Project"}], "energy_above_that_mixture_meV_per_atom": -2}, "notes_on_the_results": {"notes": ["The crystal's relaxation began in space group R3 with 10 atoms in the primitive cell, and didn't keep that symmetry, though it ended within 0.03 Å of some that it had lacked.", "Through its 6 Br, Li shares edges with 8 Tl, and corners with 6 Ti. Through its 8 Br, Tl shares edges with 4 Li, 6 Tl and 4 Ti, and corners with 4 Tl. Through its 6 Br, Ti shares edges with 8 Tl, and corners with 6 Li.", "The magnetic order is undecided, since the lowest states are too close to rank with confidence. The spins lie 7.2 Å or more apart and hardly couple, so they would be paramagnetic at all but the lowest temperatures.", "Occupations of the d shells' natural orbitals, out of 1 for each spin, with U = 1.4 eV on Ti: Ti, majority 0.99, 0.28, 0.25, 0.11 × 2 and minority 0.24, 0.22, 0.09 × 2, 0.06.", "The electrons with a U may settle in several states, and this is the lowest that a search found in this cell. The orbitals with a U have less symmetry than the starting structure, and the atoms were free to follow."]}, "run_times": {"relaxation_and_ground_state": ["The learned potential PET-MAD, first guess at the structure, which DFT may not use (10 atoms): 10 s on 4 vCPUs (Intel Xeon).", "Our DFT code, r²SCAN+U+rVV10 single point (10 atoms, 3×3×3 k-mesh, spin-polarised): 59 s on 4 vCPUs (Intel Xeon).", "Our DFT code, r²SCAN+U+rVV10 search for the lowest filling of the orbitals, 3 runs (spin-polarised, light settings): from 94 s (20 atoms, 4 k-points) to 7.8 min (10 atoms, 2×2×2 k-mesh) on 4 vCPUs (Intel Xeon), summing to 14 min.", "Our DFT code, r²SCAN+U+rVV10 single point, 9 runs: from 27 s (10 atoms, 3×3×3 k-mesh, light settings) to 45 s (10 atoms, 24 k-points, spin-polarised, light settings) on 4 vCPUs (Intel Xeon), summing to 5.8 min.", "Our DFT code, r²SCAN+U+rVV10 single point, 7 runs (spin-polarised): from 12 s (20 atoms, 12 k-points, light settings) to 37 s (10 atoms, 48 k-points) on 16 vCPUs (Intel Xeon), summing to 2.4 min.", "Our DFT code, r²SCAN+U+rVV10 relaxation, 6 runs (spin-polarised): from 58 s (10 atoms, 3×3×3 k-mesh, 13 steps) to 2.0 min (20 atoms, 24 k-points, 10 steps) on 16 vCPUs (Intel Xeon), summing to 9.1 min.", "Our DFT code, r²SCAN+U+rVV10 single point with band energies, 4 runs (20 atoms, spin-polarised): from 22 s (12 k-points, bands at 11 k-points) to 97 s (90 k-points, bands at 66 k-points) on 16 vCPUs (Intel Xeon), summing to 3.8 min.", "Our DFT code, r²SCAN+U+rVV10+SOC single point with band energies (20 atoms, 12 k-points, bands at 11 k-points): 40 s on 16 vCPUs (Intel Xeon).", "Together these used 5.7 vCPU-hours."]}}